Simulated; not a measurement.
{"formula": "CsCdNpSe3", "space_group": "Cmcm", "property": "Mössbauer parameters", "of": {"nucleus": "237Np"}, "method": {"name": "r²SCAN+rVV10", "program": "dft", "known_error": "In our tests its isomer shifts missed 6 measured ones by 6 mm/s on average, of a range of 92."}, "notes": ["The parameters are for atoms at rest. They are calculated with harder PAW data than usual. Velocities are for the γ ray of 59.54 keV. The coupling is eQVzz, for the ground level's tabulated quadrupole moment Q of +3886 mb (Stone, IAEA, INDC(NDS)-0833, 2021).", "The isomer shift is against NpAl₂, from the density at the nucleus by a straight line that is fitted to the measured shifts of 6 sites. So few sites, of which only one is in a metal, make the known error itself unsure. The one of Np(VI) was missed by 16 mm/s when it was left out of the fit. We haven't compared this nucleus's calculated couplings with measured ones.", "Spin–orbit coupling is left out, which can move the gradients at and beside Np. In our tests it moved some heavy elements' by next to nothing, and Bi's in Bi₂Se₃ by over half.", "The gradients are those of the magnetic state, whose order, uneven filling of the orbitals or slight distortion can give a site a gradient or an asymmetry that the structure's symmetry forbids.", "The remaining notes are on the crystal's structure and ground state.", "A partly filled 5f shell has several states in r²SCAN, and a calculation can end in one that is up to 0.1 eV per atom above the lowest, with another gap and another ranking of the magnetic orders.", "The ground state's moments on neptunium are the spins alone, without the orbital moments that spin–orbit coupling brings. The real moments on neptunium, and their order, may be quite different, or they may vanish.", "r²SCAN puts the filled 5f levels of neptunium too high and the empty ones too low, so the real gap may be much wider than r²SCAN's.", "With spin–orbit coupling a gap in r²SCAN+rVV10 is usually too narrow, so it needn't be nearer the real one than the gap without.", "r²SCAN+rVV10 can choose the wrong magnetic order, or give one to a crystal that really has none."], "caution": "The crystal's structure or ground state is in some doubt; see the notes after the results.", "structure": {"cell": {"a": 4.356, "b": 15.743, "c": 11.317}, "sites": [["Cs", "4c", 0, 0.2575, 0.25], ["Cd", "4c", 0, 0.5417, 0.25], ["Np", "4a", 0, 0, 0], ["Se", "4c", 0, 0.9397, 0.25], ["Se", "8f", 0, 0.3769, 0.55]], "relaxed_in": "r²SCAN+rVV10", "starting_structure": "a calculated one from the Alexandria database"}, "values": {"sites": {"Np": {"isomer_shift_mm_per_s": 25, "quadrupole_coupling_mm_per_s": null}}}, "ground_state": {"method": "r²SCAN+rVV10", "program": "dft", "energy_above_hull_meV_per_atom": 0, "magnetic_order": "ferromagnetic", "kind_of_order_is_decided_in_this_method": false}, "notes_on_the_results": {"notes": ["At Np the calculation gives a quadrupole coupling eQVzz of −23.34 mm/s, from Vzz = −11.9 along a and η = 0.96, with Vzz in 10²¹ V/m².", "No quadrupole coupling is given as a value, since the f shell may be partly filled, and this calculation can't be relied on for which of its orbitals are filled.", "No hyperfine field is given, since at Np it usually comes mostly from the 5f electrons' orbital moment, which needs spin–orbit coupling.", "The remaining notes are on the crystal's structure and ground state.", "The magnetic order is undecided, since the lowest states are too close to rank with confidence."]}, "run_times": {"this_property": ["r²SCAN+rVV10 single point with electric field gradients (12 atoms, 120 k-points, spin-polarised, 800 eV cutoff): 7.7 min on 16 vCPUs (Intel Xeon)."]}}